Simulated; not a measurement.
{"formula": "Ag2CdSnSe3S", "space_group": "Cm", "property": "band gap under pressure", "method": {"name": "r²SCAN+rVV10, from cells of slightly less and more volume with the shape and atoms relaxed, at 0 K", "program": "dft", "known_error": "In our tests of r²SCAN on nine mostly stiff crystals without moments, the gap's dE/d ln V was on average 1.0 eV from the measured one and its dE/dP 7 meV per GPa, though a soft crystal's error per GPa can be many times that."}, "notes": ["The remaining notes are on the crystal's structure and ground state.", "The ground state's two gaps alone don't show whether spin–orbit coupling has inverted the bands.", "r²SCAN+rVV10 puts Cu's and Ag's filled d levels too high, so such a compound's gap is typically 0.6 to 1.1 eV too narrow, and can close."], "caution": "Some of these results are doubtful; see the notes after them.", "structure": {"cell": {"a": 8.291, "b": 8.4, "c": 7.368, "beta": 123.91}, "sites": [["Ag", "4b", 0, 0.2329, 0], ["Cd", "2a", 0.497, 0, 0.4807], ["Sn", "2a", 1.0028, 0, 0.487], ["Se", "2a", 0.6323, 0, 0.2278], ["Se", "4b", 0.1203, 0.2435, 0.7353], ["S", "2a", 0.1244, 0, 0.2531]], "relaxed_in": "r²SCAN+rVV10", "starting_structure": "a calculated one from the Open Quantum Materials Database"}, "values": {"gap_slope_with_pressure_meV_per_GPa": null, "gap_slope_with_log_volume_eV": null, "least_direct_gap_slope_with_log_volume_eV": null, "hydrostatic_bulk_modulus_GPa": 53.5}, "ground_state": {"method": "r²SCAN+rVV10", "program": "dft", "energy_above_hull_meV_per_atom": 18, "band_gap_eV": 0.24, "band_gap_with_spin_orbit_eV": 0.21, "magnetic_order": "none"}, "notes_on_the_results": {"notes": ["With 1% less and more volume (steps of 0.01 in ln V), and the shape and atoms relaxed, the pressure changes by +0.55 and −0.52 GPa, which is a bulk modulus of 53.5 GPa. Each 1% of volume changes a by 0.36%, b by 0.34% and c by 0.35%, and the angles too.", "The r²SCAN+rVV10 gap changes by +23 meV when squeezed and by −17 meV when stretched. Those make no single slope. The squeezed side alone gives a dE/d ln V of −2.26 eV and the stretched side −1.73, and neither counts as a result.", "The least direct gap changes by +23 meV when squeezed and by −17 meV when stretched. Those make no single slope. The squeezed side alone gives a dE/d ln V of −2.26 eV and the stretched side −1.73, and neither counts as a result.", "Spin–orbit coupling may invert the bands, and these values, which leave it out, could then be far off."]}, "run_times": {"this_property": ["r²SCAN+rVV10 relaxation in a fixed cell, 7 runs (8 atoms, 180 k-points): from 13 s (1 step) to 2.2 min (7 steps) on 16 vCPUs (AMD EPYC), summing to 8.6 min.", "r²SCAN+rVV10 single point with band energies, 3 runs (8 atoms, 120 k-points, bands at 172 k-points): 13 to 22 s each on 16 vCPUs, summing to 49 s.", "Together these used 2.5 vCPU-hours."]}}